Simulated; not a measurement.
{"material": "amorphous SiO₂/largely crystalline HfO₂ with an oxide layer of 75% La and 25% Ga", "family": "dipole layers between amorphous silica and largely crystalline hafnia", "design": {"dopant": "La", "codopant": "Ga", "share": 25}, "added_cations_1e14_per_cm2": {"Ga": 1.81, "La": 5.44}, "method": "Learned potentials made this structure. NEP89 quenched the two films, and PET-MAD relaxed them, and then, with every mass set to 25 u, melted the middle of the stack at 5000 K, held it at 3200 K for 4.5 ps, cooled it to 1400 K in 9 ps and then to 100 K, and relaxed it. r²SCAN at 500 eV (PAW, Γ point, dipole correction) then relaxed it for up to 12 steps, towards 0.12 eV/Å. Atoms tagged 0 stayed where the potentials put them, and those tagged 2 moved as one body. The undoped stacks' and crystalline oxides' values were calculated beforehand in the DFT code, with the same PAW files. A threshold shift is the vacuum step of a blank, which is the same stack with a layer of HfO₂, less this stack's.", "check_against_measurements": "This method missed its check: for six elements, differences between mean shifts were 0.32 V off, where 0.25 was allowed and predicting no change gives 0.44. That supports a large change's direction, and not its size. The other quantities are unchecked. No measured shift was compared for Ga.", "limits": "There is no silicon channel, gate metal or fixed charge, and the layer was put at the interface by hand. The potentials have no explicit long-range electrostatics. PET-MAD's energies favour large dipoles more than r²SCAN's do, so it probably exaggerates differences between layers. The slab's free faces can set its gap. The melt's height is fixed by an assumed volume for each oxide, which the added thickness mostly repeats.", "note": "This is one small glass. Its step scatters from glass to glass by 0.6 to 1.2 V, depending on the layer, so only the mean of many is a prediction. A state's shares are as the DFT code divides it among the atoms, and another division would give other shares.", "zero_of_the_shifts": "The blank only adds HfO₂ to HfO₂, which should shift nothing, yet its vacuum step lies 0.26 ± 0.05 V from that of the stack with no layer, for an unknown cause. So the zero of these shifts is unsure by about that much, and those from the blank were mostly more negative than the measured ones.", "threshold_shift_of_all_cells_V": {"mean": -0.557, "standard_error": 0.062, "cells": 128, "mean_from_the_stack_with_no_layer": -0.292}, "r2SCAN": {"vacuum_step_hafnia_less_silica_eV": -0.96, "slab_gap_eV": 4.377, "highest_filled_state_shares": {"Si": 0.01, "O": 0.94, "Hf": 0.01, "Ga": 0.01, "La": 0.03}, "lowest_empty_state_shares": {"Si": 0.0, "O": 0.4, "Hf": 0.6, "Ga": 0.0, "La": 0.01}, "threshold_shift_V": -0.281, "largest_force_left_eV_per_angstrom": 0.08, "dopants": {"Ga": {"effective_coordination_number": 3.94, "oxygen_bond_angstrom": 1.866, "share_of_its_oxygens_on_Si": 0.5, "share_of_its_oxygens_on_Hf": 0.12}, "La": {"effective_coordination_number": 5.14, "oxygen_bond_angstrom": 2.453, "share_of_its_oxygens_on_Si": 0.5, "share_of_its_oxygens_on_Hf": 0.42}}, "Si_O_Si_bridges": 42, "oxygens_on_one_Si": 12, "O_O_bonds": 0}, "structure_from_the_learned_potentials": {"cell_angstrom": [10.5, 10.5, 29.0], "elements": "Si Si O O O O Si Si O Si Si Si O O Si O O O O O Si Si Si O Si Si O O Si Si O Si O O O O O Si Si O O O O O O O O O O O Si O Si O O O Si O O O Si O O O O O O O O Si Si O O O O O Hf Hf Hf O O O Hf O O O O O Hf O Hf O Hf O O O O Hf O O Hf O Hf Hf Hf O O Hf Hf O Hf O O O O O Hf O O O O O Hf Hf Hf O Hf O Hf O O O O O O Hf O O O O O Hf O Hf Ga O O Ga O La O O O La O La La O O La O O La O", "tags": "11101110100010000010101010011111000100001110011001001010010111100110010111211111121212222121212112221222111211222212111221212112221111222222112111111111111111111111", "positions_angstrom": [[1.432, 1.874, 10.913], [8.326, 0.802, 9.156], [1.908, 5.745, 9.529], [2.651, 1.291, 7.102], [10.38, 2.238, 11.053], [7.229, 9.13, 11.901], [3.314, 8.96, 12.796], [8.625, 1.405, 5.993], [9.373, 5.897, 10.778], [2.862, 2.906, 7.033], [1.826, 6.92, 8.386], [10.411, 3.842, 5.943], [5.026, 4.387, 12.822], [6.499, 3.457, 7.266], [7.624, 4.631, 7.31], [4.256, 3.054, 6.112], [7.015, 5.874, 6.487], [8.949, 10.359, 5.57], [4.91, 9.079, 13.315], [7.37, 8.236, 5.445], [8.822, 9.563, 11.593], [3.783, 0.12, 7.14], [2.885, 4.444, 9.806], [3.461, 9.398, 6.109], [6.221, 8.158, 12.767], [7.291, 8.768, 8.651], [8.755, 1.414, 7.636], [6.35, 1.159, 18.059], [2.096, 1.104, 13.865], [7.934, 5.979, 10.112], [2.538, 10.002, 13.844], [5.315, 5.45, 11.61], [2.096, 7.242, 5.24], [6.136, 8.044, 7.761], [7.091, 1.838, 5.507], [2.744, 9.399, 16.431], [9.135, 4.276, 6.856], [0.604, 6.722, 5.727], [6.324, 7.329, 6.297], [3.176, 3.6, 8.492], [2.132, 3.348, 10.716], [8.893, 0.509, 12.455], [8.507, 3.031, 12.887], [7.843, 4.937, 8.874], [9.776, 2.42, 5.361], [7.553, 7.574, 9.773], [1.701, 8.37, 9.226], [1.421, 3.504, 6.526], [3.222, 7.095, 7.563], [2.01, 1.379, 12.292], [3.409, 7.758, 6.084], [8.639, 8.682, 7.692], [3.385, 4.372, 16.557], [4.869, 7.239, 5.576], [3.197, 9.357, 11.206], [10.0, 7.893, 5.462], [8.78, 8.806, 6.043], [9.885, 8.493, 12.086], [7.026, 10.352, 8.899], [5.279, 7.042, 11.98], [8.903, 2.018, 11.711], [6.84, 5.288, 11.134], [8.018, 1.938, 10.296], [5.224, 0.85, 6.916], [3.758, 9.966, 8.601], [0.716, 1.437, 14.633], [4.2, 5.085, 10.476], [0.204, 5.249, 5.106], [0.657, 6.54, 7.344], [2.581, 9.701, 9.73], [5.748, 2.313, 6.394], [9.166, 10.156, 10.056], [1.111, 0.916, 18.213], [6.437, 2.575, 20.252], [8.027, 2.543, 23.888], [6.456, 1.599, 14.814], [7.85, 6.017, 18.079], [5.256, 4.234, 19.688], [5.223, 7.59, 19.773], [3.7, 0.646, 18.394], [7.115, 7.433, 13.881], [2.777, 6.048, 23.882], [10.131, 7.88, 19.7], [10.468, 2.546, 23.831], [2.681, 5.862, 16.669], [8.029, 6.042, 23.883], [2.77, 9.547, 23.886], [10.422, 7.799, 21.874], [9.173, 7.795, 23.461], [1.046, 7.843, 18.086], [6.586, 9.543, 22.361], [1.473, 4.411, 18.644], [9.174, 0.792, 23.463], [8.906, 0.626, 17.912], [7.699, 4.29, 22.071], [3.482, 8.213, 19.019], [4.042, 3.944, 17.978], [3.92, 0.794, 23.461], [5.172, 0.793, 21.876], [7.702, 0.791, 22.075], [2.408, 2.533, 18.639], [5.173, 7.792, 21.874], [3.92, 7.796, 23.458], [3.923, 4.295, 23.462], [10.172, 0.762, 19.692], [6.11, 9.578, 19.985], [6.375, 7.609, 18.171], [1.337, 6.048, 22.355], [7.582, 9.478, 18.236], [6.436, 5.947, 20.219], [6.587, 6.042, 22.36], [7.7, 7.794, 22.073], [5.172, 4.293, 21.878], [10.424, 0.794, 21.875], [1.068, 9.566, 20.14], [10.469, 6.047, 23.828], [2.353, 6.316, 18.692], [8.97, 9.582, 19.947], [3.973, 5.883, 19.771], [2.45, 7.798, 22.067], [2.452, 0.797, 22.069], [8.866, 7.909, 18.035], [6.586, 2.54, 22.361], [8.008, 2.596, 17.988], [1.334, 9.548, 22.356], [9.129, 2.549, 19.703], [5.22, 1.018, 19.729], [10.464, 9.548, 23.83], [1.337, 2.546, 22.358], [2.775, 2.547, 23.887], [1.095, 2.481, 20.235], [10.177, 6.148, 14.342], [9.116, 6.069, 19.781], [9.292, 4.356, 17.925], [5.211, 9.543, 23.828], [9.174, 4.291, 23.458], [5.217, 2.543, 23.835], [5.219, 6.047, 23.834], [8.022, 9.543, 23.894], [2.451, 4.296, 22.071], [1.072, 6.246, 20.254], [10.271, 4.339, 19.729], [10.423, 4.292, 21.872], [2.257, 9.666, 18.301], [3.524, 3.754, 13.797], [7.021, 9.724, 16.312], [9.655, 8.721, 15.244], [8.652, 7.18, 14.913], [4.458, 4.273, 15.363], [8.703, 0.425, 15.105], [3.895, 2.603, 20.027], [6.683, 4.24, 18.15], [2.232, 3.194, 16.509], [5.004, 0.319, 15.873], [3.45, 1.917, 14.305], [0.246, 3.818, 15.302], [1.352, 7.962, 15.328], [1.749, 0.633, 9.872], [8.615, 2.686, 16.027], [0.513, 6.41, 12.12], [1.85, 4.414, 13.692], [7.944, 5.92, 16.075], [6.906, 3.772, 14.534], [2.486, 7.615, 13.138]]}, "structure_after_r2SCAN": {"cell_angstrom": [10.5, 10.5, 29.0], "elements": "Si Si O O O O Si Si O Si Si Si O O Si O O O O O Si Si Si O Si Si O O Si Si O Si O O O O O Si Si O O O O O O O O O O O Si O Si O O O Si O O O Si O O O O O O O O Si Si O O O O O Hf Hf Hf O O O Hf O O O O O Hf O Hf O Hf O O O O Hf O O Hf O Hf Hf Hf O O Hf Hf O Hf O O O O O Hf O O O O O Hf Hf Hf O Hf O Hf O O O O O O Hf O O O O O Hf O Hf Ga O O Ga O La O O O La O La La O O La O O La O", "tags": "11101110100010000010101010011111000100001110011001001010010111100110010111211111121212222121212112221222111211222212111221212112221111222222112111111111111111111111", "positions_angstrom": [[1.436, 1.998, 10.811], [8.309, 0.836, 9.12], [1.92, 5.745, 9.523], [2.651, 1.291, 7.102], [10.404, 2.466, 10.644], [7.334, 9.378, 11.764], [3.423, 9.186, 12.735], [8.625, 1.405, 5.993], [9.492, 5.96, 10.717], [2.862, 2.906, 7.033], [1.826, 6.92, 8.386], [10.411, 3.842, 5.943], [4.991, 4.675, 12.619], [6.499, 3.457, 7.266], [7.624, 4.631, 7.31], [4.256, 3.054, 6.112], [7.015, 5.874, 6.487], [8.949, 10.359, 5.57], [5.033, 9.26, 13.131], [7.37, 8.236, 5.445], [8.94, 9.762, 11.512], [3.783, 0.12, 7.14], [2.966, 4.495, 9.782], [3.461, 9.398, 6.109], [6.304, 8.351, 12.534], [7.291, 8.768, 8.651], [8.755, 1.414, 7.636], [6.504, 2.082, 17.753], [2.112, 1.387, 13.798], [8.042, 6.011, 10.087], [2.707, 10.328, 13.695], [5.372, 5.669, 11.402], [2.096, 7.242, 5.24], [6.136, 8.044, 7.761], [7.091, 1.838, 5.507], [2.929, 10.14, 16.22], [9.135, 4.276, 6.856], [0.604, 6.722, 5.727], [6.324, 7.329, 6.297], [3.176, 3.6, 8.492], [2.345, 3.386, 10.782], [9.068, 0.745, 12.292], [8.693, 3.256, 12.665], [7.843, 4.937, 8.874], [9.776, 2.42, 5.361], [7.594, 7.588, 9.762], [1.699, 8.384, 9.226], [1.421, 3.504, 6.526], [3.222, 7.095, 7.563], [1.598, 1.506, 12.292], [3.409, 7.758, 6.084], [8.639, 8.682, 7.692], [3.608, 5.048, 16.324], [4.869, 7.239, 5.576], [3.225, 9.465, 11.146], [10.0, 7.893, 5.462], [8.78, 8.806, 6.043], [9.976, 8.677, 12.009], [7.026, 10.352, 8.899], [5.362, 7.278, 11.675], [9.011, 2.226, 11.485], [6.944, 5.384, 11.162], [7.978, 2.01, 10.207], [5.224, 0.85, 6.916], [3.758, 9.966, 8.601], [0.847, 1.647, 14.753], [4.323, 5.246, 10.228], [0.204, 5.249, 5.106], [0.657, 6.54, 7.344], [2.566, 9.754, 9.7], [5.748, 2.313, 6.394], [9.255, 10.267, 9.955], [1.366, 1.654, 18.018], [6.753, 3.324, 20.022], [8.363, 3.307, 23.65], [6.579, 2.251, 14.528], [8.11, 6.744, 17.895], [5.542, 4.996, 19.467], [5.503, 8.348, 19.548], [3.961, 1.369, 18.204], [7.213, 7.524, 13.576], [3.113, 6.811, 23.644], [10.458, 8.593, 19.482], [10.804, 3.31, 23.593], [2.878, 6.526, 16.386], [8.365, 6.805, 23.646], [3.106, 10.31, 23.648], [10.758, 8.562, 21.637], [9.509, 8.558, 23.223], [1.341, 8.543, 17.85], [6.922, 10.306, 22.123], [1.741, 5.14, 18.397], [9.51, 1.556, 23.225], [9.104, 1.369, 17.757], [8.035, 5.053, 21.834], [3.789, 8.938, 18.729], [4.298, 4.764, 17.762], [4.256, 1.558, 23.223], [5.508, 1.557, 21.639], [8.038, 1.554, 21.837], [2.693, 3.249, 18.438], [5.509, 8.556, 21.636], [4.256, 8.559, 23.22], [4.259, 5.059, 23.225], [10.434, 1.5, 19.478], [6.423, 10.348, 19.717], [6.672, 8.331, 17.964], [1.673, 6.811, 22.117], [7.895, 10.139, 18.033], [6.742, 6.715, 19.991], [6.923, 6.805, 22.122], [8.036, 8.558, 21.835], [5.508, 5.057, 21.64], [10.76, 1.558, 21.638], [1.374, 10.295, 19.919], [10.805, 6.81, 23.59], [2.675, 7.028, 18.435], [9.285, 10.285, 19.743], [4.273, 6.648, 19.57], [2.786, 8.562, 21.829], [2.788, 1.561, 21.832], [9.186, 8.62, 17.813], [6.922, 3.304, 22.123], [8.234, 3.334, 17.776], [1.67, 10.311, 22.118], [9.422, 3.298, 19.478], [5.525, 1.792, 19.479], [10.8, 10.311, 23.593], [1.673, 3.31, 22.12], [3.111, 3.31, 23.649], [1.396, 3.239, 20.017], [10.301, 6.593, 14.259], [9.438, 6.784, 19.566], [9.602, 5.062, 17.663], [5.547, 10.306, 23.591], [9.51, 5.055, 23.221], [5.553, 3.306, 23.597], [5.555, 6.81, 23.596], [8.358, 10.307, 23.656], [2.787, 5.06, 21.834], [1.421, 6.998, 20.014], [10.568, 5.059, 19.497], [10.759, 5.056, 21.635], [2.527, 10.398, 18.084], [3.525, 4.13, 13.648], [7.218, 10.463, 16.174], [9.684, 9.275, 14.926], [8.768, 7.696, 14.638], [4.599, 4.783, 15.093], [8.88, 1.084, 14.846], [4.203, 3.36, 19.796], [6.967, 4.994, 17.985], [2.506, 3.815, 16.341], [5.191, 1.06, 15.751], [3.452, 2.295, 14.036], [0.373, 4.486, 15.376], [1.422, 8.634, 15.217], [1.794, 0.716, 9.834], [8.758, 3.384, 15.788], [0.666, 6.632, 12.059], [1.853, 4.801, 13.53], [8.098, 6.592, 15.936], [7.076, 4.353, 14.098], [2.58, 7.887, 13.174]]}, "run_times": ["melt and quench of 2 cells with the learned potential PET-MAD, 64 runs (164 atoms): 2,234 to 7,259 s each on 4 vCPUs (AMD EPYC, Intel Xeon).", "r²SCAN relaxation, 128 runs (164 atoms): 120 to 1,363 s each on 16 vCPUs (AMD EPYC, Intel Xeon).", "HSE06 single point, 4 runs (164 atoms): 431 to 812 s each on 16 vCPUs (AMD EPYC, Intel Xeon)."]}